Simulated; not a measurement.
{"formula": "FrRbSO4", "space_group": "P3m1", "property": "band gap", "method": {"name": "HSE06, without phonons or spin–orbit coupling, but for the values that name the coupling", "program": "dft"}, "notes": ["The change that spin–orbit coupling makes to the gap is from HSE06 made self-consistent with it.", "The remaining notes are on the crystal's structure and ground state.", "Nearly all the compounds of Fr from which the hull is built are copies of like elements' compounds, so a missing competing phase is likelier than usual."], "values": {"band_gap_eV": 6.37, "gap_type": "indirect", "valence_top_at": "K", "conduction_bottom_at": "Γ", "least_direct_gap_eV": 6.43, "least_direct_gap_at": "Γ", "band_gap_with_spin_orbit_eV": 6.34, "least_direct_gap_with_spin_orbit_eV": 6.39}, "structure": {"cell": {"a": 6.307, "c": 8.173}, "sites": [["Fr", "1a", 0, 0, 0], ["Fr", "1b", "1/3", "2/3", 0.314], ["Rb", "1a", 0, 0, 0.4992], ["Rb", "1c", "2/3", "1/3", 0.7035], ["S", "1b", "1/3", "2/3", 0.7659], ["S", "1c", "2/3", "1/3", 0.2315], ["O", "1b", "1/3", "2/3", 0.9455], ["O", "1c", "2/3", "1/3", 0.0512], ["O", "3d", 0.2052, 0.7948, 0.7024], ["O", "3d", 0.7945, 0.2055, 0.295]], "relaxed_in": "r²SCAN", "starting_structure": "a guess, made by putting other elements into another crystal's structure, with its cell estimated from like compounds, by learned potentials and a fit to DFT's volumes"}, "ground_state": {"method": "r²SCAN", "program": "dft", "energy_above_hull_meV_per_atom": 23, "band_gap_eV": 5.38, "band_gap_with_spin_orbit_eV": 5.36, "magnetic_order": "none"}, "notes_on_the_results": {"on_the_method": {"known_error": "In our tests on 19 crystals other than halides to which it gave over 6 eV, HSE06 missed the measured gap, mostly an edge of absorption, by 0.65 eV on average, and was usually too narrow."}}, "run_times": {"this_property": ["HSE06 single point with band energies (14 atoms, 18 k-points, bands at 2 k-points): 30 s on 16 vCPUs (Intel Xeon).", "HSE06 single point (14 atoms, 18 k-points): 16 s on 16 vCPUs (Intel Xeon).", "HSE06+SOC single point (14 atoms, 18 k-points): 2.5 min on 32 vCPUs (Intel Xeon).", "Together these used 91 vCPU-minutes."]}}